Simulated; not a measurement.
{"step": "CH3CH2I* → CH2CH2I* + H*", "covered_by": "CO*, 8 in the cell, or 7.8 a nm²", "face": "Ir(111)", "about": "Part of a network of reactions for the thermal atomic layer deposition of Ir on itself. The slab was cut from the crystal at rev-vdW-DF2's lattice (a = 3.859 Å), and is 11.1 Å thick, with its lowest 67% of atoms held. In rev-vdW-DF2's tests of this slab with Cl, CO and an adatom, a finer k-mesh than the energies' moved an energy of adsorption by up to 0.02 eV (1.0%), a wider cell (where the site was the same) by 0.05 eV (2.3%), and more held layers by 0.06 eV (2.9%), where the percentages are of those energies' mean size.", "method": "Plane-wave PAW DFT in our DFT code. rev-vdW-DF2 made the structures and vibrations, from starts that learned potentials proposed, and r²SCAN+rVV10, optB88-vdW and RPBE are single points on those structures. optB88-vdW is close kin to rev-vdW-DF2, so their agreement shows little. RPBE has no dispersion, so it binds large fragments too weakly, to the slab and to each other. A star marks what is adsorbed. Energies are electronic, with no zero-point energy unless they say so. PET-MAD ran with D3 dispersion. The slab is Ir96, with its lowest 64 atoms held, in a cell of 1.03 nm² by 30 Å, with a dipole correction. Its k-mesh is 2×2 shifted for structures and 3×3 shifted for energies, which are extrapolated from a Gaussian smearing of 0.2 eV. Each energy had a search for lower electronic states. rev-vdW-DF2's also tested for a magnet, and the other methods have spin only where it found one. In a bond or a structure the slab's atoms are marked (s) and the layer's (l), and z is from the slab's highest atom under the layer alone. Atoms count as bonded within 1.22 times the sum of their covalent radii plus 0.1 Å, and hollows of different stacking aren't told apart. Wavenumbers are with the slab held still, so by the reduced mass the stretch of a bond to one of its atoms is too low, by up to about half where that atom is much the lighter. The layer is held still too, so the stretch of a heavy atom's bond to one of its light atoms can be several times too low. The layer's copies are spectators, and whatever the equation names is added to them. Every structure has that same count, which stay whole on the slab but are arranged anew, and its energy is taken against the layer alone, as its own search arranged it, which needn't be the lowest way. What is added can squeeze the spectators into the rest of a small cell, which can cost more than on a wide face at this coverage. Only a metal atom that is added, bare or in a complex, may bond to spectators, and not if one of its ligands is their like. Any other bond to one counts as another species, and so as another step. Whether such a layer would form, or last at a process's temperature, isn't tested here. Each reactant and product is at its lowest found, in a cell of its own with the whole layer.", "the_layer_alone_in_rev-vdW-DF2": {"copies_by_their_bonds": {"C to 1 Ir": 8}}, "search": "The learned potential PET-MAD began 18 scans and 40 guesses with the bonds half made, tried tops in 112 further arrangements of the spectators, and refined the lowest. DFT tried 3 of its lowest paths, and a lower one may exist. Moves between sites, of the spectators too, are taken to be faster than the step.", "known_errors": ["Against 15 barriers of small molecules on Ru, Rh, Ir and NiAl, derived from measurements (three are those of functionals that match molecular beams, one of them RPBE), the mean absolute error was 0.41 eV (46% of the mean size) in rev-vdW-DF2, 0.50 (55%) in r²SCAN+rVV10, 0.35 (39%) in optB88-vdW and 0.16 (18%) in RPBE. On average rev-vdW-DF2 put the 7 from the gas 0.56 eV (77%) too low, the 5 splittings on the surface 0.29 eV (31%) too low and the 3 recombinations 0.28 eV (22%) too high. In rev-vdW-DF2, 29 differences between them of over 0.2 eV (0.87 on average) were 58% off, and 86% had the right sign. So rev-vdW-DF2 missed our pass mark (0.2 eV and 25%, with differences under 50% off and 85% right in sign). RPBE met it. Trends between faces are barely tested. No measured case had a halogen, a precursor or a large ligand, or was on Mo or a silicide.", "That check is of clean faces. Among spectators only two values were checked, water's binding among O on Ru and CO's barrier to burning among O on Rh (with 0.44 of a layer, against the measured 0.5), and the mean absolute error was 0.18 eV (20% of the mean size) in rev-vdW-DF2, 0.33 (37%) in r²SCAN+rVV10, 0.18 (21%) in optB88-vdW and 0.27 (30%) in RPBE. These are too few for a pass.", "A lower arrangement may exist. A fragment that is no step's reactant has seldom had such a start.", "Of 161 random states and tops on covered faces, a search twice as long from another seed found one lower by over 0.1 eV for 29 (18%), by 1.12 eV at most, and only a higher one for 25. It found one for 1 of the 2 that had none.", "In 14 random cases with no spin in the narrower cells, VASP's r²SCAN+rVV10 gave the saddles' heights over their two ends within 0.008 eV of this program's on average (1.0% of their mean size), and 0.04 eV at worst."], "outcome": "The top is a saddle that was converged on DFT's forces, with a negative curvature along its mode. DFT relaxations from its two sides gave the structures before and after it. Those could stop at 0.05 eV/Å, so either may be a shelf and no true minimum.", "top_above_the_reactants_eV": {"covered": {"rev-vdW-DF2": 1.67, "r²SCAN+rVV10": 1.57, "optB88-vdW": 1.83, "RPBE": 2.41, "range": "0.84 eV, 45% of their mean size (0.26 eV without RPBE)"}, "clean": {"rev-vdW-DF2": 0.22, "r²SCAN+rVV10": 0.23, "optB88-vdW": 0.24, "RPBE": 0.29}}, "top_above_the_free_molecule_eV": {"covered": {"rev-vdW-DF2": 0.86, "r²SCAN+rVV10": 0.52, "optB88-vdW": 1.0, "RPBE": 3.01, "range": "2.49 eV, 185% of their mean size (0.48 eV without RPBE)", "signs": "agree"}, "clean": {"rev-vdW-DF2": -0.96, "r²SCAN+rVV10": -1.19, "optB88-vdW": -0.9, "RPBE": 0.14}}, "top_above_the_products_eV": {"covered": {"rev-vdW-DF2": 1.05, "r²SCAN+rVV10": 1.13, "optB88-vdW": 1.09, "RPBE": 1.0, "range": "0.13 eV, 12% of their mean size (0.08 eV without RPBE)"}, "clean": {"rev-vdW-DF2": 0.36, "r²SCAN+rVV10": 0.48, "optB88-vdW": 0.38, "RPBE": 0.18}}, "reaction_energy_eV": {"covered": {"rev-vdW-DF2": 0.62, "r²SCAN+rVV10": 0.44, "optB88-vdW": 0.74, "RPBE": 1.42, "range": "0.98 eV, 122% of their mean size (0.30 eV without RPBE)", "signs": "agree"}, "clean": {"rev-vdW-DF2": -0.15, "r²SCAN+rVV10": -0.26, "optB88-vdW": -0.14, "RPBE": 0.1}}, "rise_of_the_top_from_the_clean_face_eV": {"r²SCAN+rVV10": 1.71, "optB88-vdW": 1.9, "RPBE": 2.88, "signs": "agree"}, "rates": {"about": "By transition-state theory, at kT/h over the highest in free energy of the top and the two sides, with no tunnelling, diffusion or count of equivalent paths. Where two fragments meet, a constant is per site, and is to be multiplied by both coverages. The adsorbate's atoms vibrate harmonically on a rigid slab, with imaginary modes and those under 50 cm⁻¹ raised to that, which understates the entropy of what is loosely bound. They leave out the layer's own vibrations and the entropy of its arrangements.", "°C": [200, 300, 400], "forward": {"rev-vdW-DF2_zero_point_change_to_the_top_eV": -0.14, "rev-vdW-DF2_prefactor_over_the_top_at_300_°C_per_s": "3.9e+11", "log10_rate_constant_per_s": {"rev-vdW-DF2": [-4.8, -1.9, 0.1], "r²SCAN+rVV10": [-3.7, -1.1, 0.8], "optB88-vdW": [-6.5, -3.3, -1.1], "RPBE": [-12.7, -8.4, -5.4], "range": [9.0, 7.3, 6.2], "range_without_RPBE": [2.8, 2.2, 1.9]}}, "backward": {"rev-vdW-DF2_zero_point_change_to_the_top_eV": -0.03, "rev-vdW-DF2_prefactor_over_the_top_at_300_°C_per_s": "1.0e+13", "log10_rate_constant_per_s": {"rev-vdW-DF2": [2.1, 4.1, 5.4], "r²SCAN+rVV10": [1.3, 3.4, 4.8], "optB88-vdW": [1.7, 3.7, 5.2], "RPBE": [2.7, 4.5, 5.8], "range": [1.4, 1.1, 1.0], "range_without_RPBE": [0.8, 0.7, 0.6]}}, "from_the_gas": {"about": "Of an ideal gas that is trapped at every collision, and then either leaves or takes this step, on 15 sites a nm². It assumes a free way to where the path begins, which may be a ready hole in the layer, so the real chance may be orders of magnitude lower.", "collisions_per_site_and_s_at_10_Pa": [6500.0, 5900.0, 5400.0], "log10_chance_per_collision_if_the_way_in_is_free": {"rev-vdW-DF2": [-13.3, -11.7, -10.6], "r²SCAN+rVV10": [-9.7, -8.8, -8.1], "optB88-vdW": [-14.8, -12.9, -11.6], "RPBE": [-36.2, -30.6, -26.7], "range": [26.5, 21.8, 18.6], "range_without_RPBE": [5.1, 4.1, 3.5]}}}, "in_rev-vdW-DF2": {"apart": {"CH3CH2I*": "I to 2 Ir", "CH2CH2I*": "C to 1 Ir; I to 2 Ir", "H*": "H to 1 Ir"}, "along_the_path": {"before": {"eV_against_the_top_on_the_structures_mesh": -1.17, "parting_C1–H4_Å": 1.1, "bonded": "I to 3 Ir"}, "top": {"eV_against_the_top_on_the_structures_mesh": 0.0, "parting_C1–H4_Å": 1.54, "bonded": "C to 1 Ir; H to 1 Ir; I to 3 Ir"}, "after": {"eV_against_the_top_on_the_structures_mesh": -0.55, "parting_C1–H4_Å": 2.5, "bonded": "C to 1 Ir; H to 2 Ir; I to 3 Ir"}}, "at_the_top": {"bonds_to_the_slab_Å": {"C1–Ir(s)": [2.33], "H4–Ir(s)": [1.62], "I8–Ir(s)": [2.72, 2.9, 3.01]}, "own_bonds_Å": {"C1–H2": 1.1, "C1–H3": 1.1, "C1–C5": 1.49, "C5–H6": 1.1, "C5–H7": 1.1, "C5–I8": 2.26}, "bader_charge_e": 0.37, "bader_charges_e": {"C1": -0.09, "H2": 0.07, "H3": 0.05, "H4": 0.03, "C5": -0.14, "H6": 0.07, "H7": 0.07, "I8": 0.31}, "work_function_eV": {"the_layer_alone": 6.23, "with_it": 5.33}, "wavenumbers_cm-1": "793i 52 73 101 122 266 303 324 421 575 745 798 970 989 1021 1090 1193 1372 1408 2102 2919 2983 3030 3059", "to_the_nearest_spectators_Å": ["H2–C(l) 2.46", "H3–O(l) 2.66", "I8–C(l) 3.35"], "structure_Å": "C1 0.00 0.00 2.18; H2 -0.84 -0.61 2.53; H3 -0.38 1.01 1.98; H4 0.77 -1.06 1.38; C5 1.11 0.06 3.17; H6 1.54 -0.90 3.49; H7 0.89 0.72 4.02; I8 2.83 1.11 2.15; Ir(s) 0.34 -0.51 -0.08; Ir(s) 4.45 1.84 -0.28; Ir(s) 3.07 -0.52 -0.24; Ir(s) 1.73 1.83 -0.23; C(l) -0.80 -2.96 1.80; O(l) -2.87 1.42 2.82; C(l) 5.80 -0.39 1.78"}}, "notes": ["In RPBE the reactant lies above the free molecule at this structure, so barriers and rates from that state mean little there."], "run_times": ["a search for a fragment's layers with the learned potential PET-MAD (136 atoms): 3,047 s on 16 vCPUs (AMD EPYC).", "anneals by molecular dynamics, and relaxations with a learned potential, and not DFT (112 atoms): 83 s on one shared H100.", "relaxations with a learned potential, and not DFT (112 atoms): 2 s on one shared H100.", "rev-vdW-DF2 relaxation of a slab in our DFT code, 5 runs (112 atoms): 79 to 115 s each on 16 vCPUs (AMD EPYC, Intel Xeon).", "rev-vdW-DF2 single point on a slab in our DFT code, with a search for lower electronic states, 4 runs (112 to 120 atoms): 76 to 1,524 s each on 16 vCPUs (AMD EPYC, Intel Xeon).", "a search for a fragment's poses with the learned potential PET-MAD (104 atoms): 431 s on 16 vCPUs (AMD EPYC).", "a search for a step's saddles with the learned potential PET-MAD, 2 runs (104 to 120 atoms): 778 to 2,299 s each on 16 vCPUs (AMD EPYC, Intel Xeon).", "a search for a fragment's poses among spectators with the learned potential PET-MAD (120 atoms): 409 s on 16 vCPUs (AMD EPYC).", "rev-vdW-DF2 search for a saddle and its ends in our DFT code, with the learned potential PET-MAD choosing the steps (120 atoms): 5,218 s on 16 vCPUs (Intel Xeon).", "r²SCAN+rVV10 single point on a slab in our DFT code, with a search for lower electronic states, 2 runs (112 to 120 atoms): 306 to 587 s each on 16 vCPUs (AMD EPYC, Intel Xeon).", "optB88-vdW single point on a slab in our DFT code, with a search for lower electronic states, 2 runs (112 to 120 atoms): 125 to 334 s each on 16 vCPUs (Intel Xeon).", "RPBE single point on a slab in our DFT code, with a search for lower electronic states, 2 runs (112 to 120 atoms): 60 to 235 s each on 16 vCPUs (AMD EPYC, Intel Xeon).", "rev-vdW-DF2 force constants of an adsorbate by finite differences in our DFT code, 2 runs (120 atoms): 867 to 2,052 s each on 16 vCPUs (AMD EPYC)."]}